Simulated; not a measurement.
{"formula": "MgAgZnAl", "space_group": "F-43m", "property": "plasma frequency and Fermi velocity", "method": {"name": "r²SCAN", "program": "The DFT code and BoltzTraP2 26.3.1", "known_error": "In our tests on 28 metals, its plasma frequencies missed the measured ones by 13% in the median and were mostly too high, most of all in the magnets Fe and FeSn, at 1.7 and 2.6 times the measured."}, "notes": ["BoltzTraP2 interpolated the bands from 120 irreducible k-points. The sums over the Fermi surface are at 300 K, without spin–orbit coupling. The plasma frequency is Drude's, unscreened. All electrons are taken to have one mean free path λ, which isn't calculated. Correlations that make electrons heavier are left out."], "values": {"plasma_frequency_eV": 7.62, "rms_fermi_velocity_1e5_m_per_s": 11.3, "resistivity_times_mean_free_path_1e-16_ohm_m2": 9.96}, "structure": {"cell": {"a": 6.416}, "sites": [["Mg", "4a", 0, 0, 0], ["Ag", "4c", 0.25, 0.25, 0.25], ["Zn", "4d", 0.75, 0.75, 0.75], ["Al", "4b", 0.5, 0.5, 0.5]], "relaxed_in": "r²SCAN", "starting_structure": "a calculated one from the Alexandria database"}, "ground_state": {"method": "r²SCAN", "program": "dft", "energy_above_hull_meV_per_atom": 100, "magnetic_order": "none"}, "notes_on_the_results": {"notes": ["On their own k-mesh, these sums have 0.29 states per eV and atom at the Fermi level."]}, "run_times": {"this_property": ["r²SCAN single point with band energies, 3 runs (4 atoms, 9×9×9 k-mesh): from 5 s (bands at 47 k-points) to 18 s (bands at 320 k-points) on 4 vCPUs (AMD EPYC), summing to 31 s.", "BoltzTraP2, band interpolation and Boltzmann transport, 2 runs (4 atoms, 4 bands): 7 s (47 irreducible k-points) and 9 s (120 irreducible k-points) on 4 vCPUs (AMD EPYC).", "Together these used 3.1 vCPU-minutes."]}}